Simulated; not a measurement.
{"formula": "NbVRh", "space_group": "Imma", "property": "plasma frequency and Fermi velocity", "method": {"name": "r²SCAN", "program": "The DFT code and BoltzTraP2 26.3.1", "known_error": "In our tests on 28 metals, its plasma frequencies missed the measured ones by 13% in the median and were mostly too high, most of all in the magnets Fe and FeSn, at 1.7 and 2.6 times the measured."}, "notes": ["BoltzTraP2 interpolated the bands from 2474 irreducible k-points. The sums over the Fermi surface are at 300 K, without spin–orbit coupling. The plasma frequency is Drude's, unscreened. All electrons are taken to have one mean free path λ, which isn't calculated. Correlations that make electrons heavier are left out."], "values": {"plasma_frequency_eV": 3.15, "rms_fermi_velocity_1e5_m_per_s": 2.5, "resistivity_times_mean_free_path_1e-16_ohm_m2": 13.5, "lowest_plasma_frequency_eV": 2.56, "highest_plasma_frequency_eV": 3.42, "resistivity_times_mean_free_path_along_best_axis_1e-16_ohm_m2": 11.2, "resistivity_times_mean_free_path_along_worst_axis_1e-16_ohm_m2": 20.0}, "structure": {"cell": {"a": 4.916, "b": 5.258, "c": 7.02}, "sites": [["Nb", "4e", 0, 0.25, 0.6189], ["V", "4c", 0.25, 0.25, 0.25], ["Rh", "4a", 0, 0, 0]], "relaxed_in": "r²SCAN", "starting_structure": "a calculated one from the Alexandria database"}, "ground_state": {"method": "r²SCAN", "program": "dft", "energy_above_hull_meV_per_atom": 25, "magnetic_order": "none"}, "notes_on_the_results": {"notes": ["The plasma frequency is 3.42 eV along a, 3.38 along b and 2.56 along c, with a root mean square of 3.15. On their own k-mesh, these sums have 0.91 states per eV and atom at the Fermi level.", "The resistivity times λ is 11.2 × 10⁻¹⁶ Ω m² along a, 12.0 along b and 20.0 along c, with a harmonic mean of 13.5."]}, "run_times": {"this_property": ["r²SCAN single point with band energies, 4 runs (6 atoms, 8×8×8 k-mesh): from 14 s (bands at 140 k-points) to 27 s (bands at 320 k-points) on 4 vCPUs (AMD EPYC), summing to 85 s.", "r²SCAN single point with band energies, 4 runs (6 atoms, 8×8×8 k-mesh): from 8 s (bands at 369 k-points) to 14 s (bands at 1,237 k-points) on 16 vCPUs (AMD EPYC), summing to 43 s.", "BoltzTraP2, band interpolation and Boltzmann transport, 4 runs (6 atoms, 6 bands): from 5 s (369 irreducible k-points) to 39 s (2,474 irreducible k-points) on 4 vCPUs (Intel Xeon), summing to 58 s.", "Together these used 21 vCPU-minutes."]}}